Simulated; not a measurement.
{"formula": "MoPd3", "space_group": "Pmmn", "property": "Bader charges", "method": {"name": "r²SCAN, with Bader's analysis of the density", "program": "our DFT code", "known_error": "In our tests on over 100 crystals, our DFT code's and VASP's mean charges of an element differed by 0.01 e in the median, and by about 0.3 e at most, in perchlorates, where our DFT code's match a calculation with all the electrons."}, "notes": ["A Bader charge is not an oxidation state: in a salt it's usually smaller, and in an alloy it also counts how the atoms share the space.", "Our own script averages the atoms' charges, and gives any maximum of the density on a bond between two like atoms of a non-metal or metalloid to those atoms.", "Electrons between the atoms, as in an electride, count as an atom's unless the density has a maximum there."], "caution": "The crystal's structure or ground state is in some doubt; see the notes after the results.", "values": {"mean_charges_e": {"Mo": 1.05, "Pd": -0.35}, "mean_basin_volumes_Å3": {"Mo": 13.5, "Pd": 15.3}}, "structure": {"origin_choice": 2, "cell": {"a": 4.548, "b": 5.404, "c": 4.823}, "sites": [["Mo", "2a", 0.25, 0.25, 0.1582], ["Pd", "2b", 0.25, 0.75, 0.152], ["Pd", "4e", 0.25, 0.0002, 0.6621]], "relaxed_in": "r²SCAN", "starting_structure": "a calculated one from the Alexandria database"}, "ground_state": {"method": "r²SCAN", "program": "our DFT code", "energy_above_hull_meV_per_atom": 40, "magnetic_order": "none"}, "notes_on_the_results": {"notes": ["The remaining notes are on the crystal's structure and ground state.", "Learned potentials relaxed some other structures of this formula and put them higher, and DFT didn't calculate them, so one may still be lower."]}, "run_times": {"this_property": ["Our DFT code, r²SCAN single point with Bader charges (8 atoms, 700 k-points): 38 s on 4 vCPUs (Intel Xeon)."]}}